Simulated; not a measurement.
{"formula": "Cr(NH3)2F3", "space_group": "C2/m", "property": "band gap", "method": {"name": "HSE06, without phonons or spin–orbit coupling", "program": "dft", "known_error": "In our tests on 44 magnetic insulators of 3d metals, HSE06 missed the measured gap, mostly an edge of absorption, by 0.7 eV on average, and was usually too wide."}, "notes": ["Whether the gap is direct is judged in the zone of the magnetic cell, which is twice as large as the crystal's primitive cell and folds its bands.", "Excitations within a partly filled d shell can absorb light far below this gap.", "The remaining notes are on the crystal's structure and ground state.", "r²SCAN+U+rVV10 can choose the wrong magnetic order, or give one to a crystal that really has none."], "values": {"band_gap_eV": 5.32, "gap_type": "indirect, but nearly direct", "least_direct_gap_eV": 5.35, "sizes_of_the_largest_moments_within_atomic_spheres_μB": {"Cr": 2.41}}, "structure": {"cell": {"a": 9.836, "b": 3.895, "c": 6.816, "beta": 131.95}, "sites": [["Cr", "2a", 0, 0, 0], ["N", "4i", 0.2819, 0, 0.2866], ["H", "4i", 0.3317, 0, 0.474], ["H", "8j", 0.1613, 0.292, 0.7271], ["F", "2b", 0, 0.5, 0], ["F", "4i", 0.015, 0, 0.738]], "relaxed_in": "r²SCAN+U+rVV10 (U = 1 eV on Cr)", "starting_structure": "a calculated one, made by putting other elements into a structure from the Materials Project or the Crystallography Open Database and relaxing it with the learned potential PET-OMat"}, "ground_state": {"method": "r²SCAN+U+rVV10", "program": "dft", "energy_above_hull_meV_per_atom": 3, "band_gap_eV": 3.53, "magnetic_order": "antiferromagnetic"}, "run_times": {"this_property": ["HSE06 single point with band energies (24 atoms, 36 k-points, bands at 10 k-points, spin-polarised): 28 s on 16 vCPUs (AMD EPYC)."]}}